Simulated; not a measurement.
{"formula": "C9H17NO3", "space_group": "P-1", "property": "refractive index and optical absorption", "method": {"name": "r²SCAN+rVV10 by independent particles, moved to HSE06's gap, without excitons, local fields, phonons or spin–orbit coupling", "program": "dft", "known_error": "In our tests on three crystals of molecules or rare-gas atoms the refractive index was 6 to 9% too high, partly because their relaxed cells are denser than the measured ones."}, "notes": ["Local fields, which are strong in a molecule or a molecular ion, would lower the index most along its bonds, and can halve the birefringence, though they hardly changed a carbonate's.", "The onsets rest on HSE06's gap, which is too narrow in such crystals, and leave out excitons, which lower a real edge and so take back much of that error, or reverse it. In our two tests, that gap lay 0.3 and 0.4 eV above the measured edge of absorption.", "Coordinates of k are in the reciprocal axes of the conventional cell.", "The remaining notes are on the crystal's structure and ground state.", "In a crystal of molecules, the gap in r²SCAN+rVV10 was typically 35 to 45% narrower than by G₀W₀ in our tests."], "structure": {"cell": {"a": 6.19, "b": 8.719, "c": 9.526, "alpha": 66.33, "beta": 88.86, "gamma": 77.05}, "sites": [["C", "2i", 0.0151, 0.2429, 0.1734], ["C", "2i", 0.049, 0.0479, 0.2535], ["C", "2i", 0.2181, 0.6677, 0.9069], ["C", "2i", 0.2616, 0.6967, 0.0498], ["C", "2i", 0.2835, 0.9552, 0.328], ["C", "2i", 0.3002, 0.3069, 0.6212], ["C", "2i", 0.3043, 0.7698, 0.4403], ["C", "2i", 0.3769, 0.1613, 0.7759], ["C", "2i", 0.4554, 0.3083, 0.4941], ["H", "2i", -0.0238, 0.7055, 0.1473], ["H", "2i", 0.0069, -0.0047, 0.1736], ["H", "2i", 0.0664, 0.9797, 0.6555], ["H", "2i", 0.0834, 0.4165, 0.2382], ["H", "2i", 0.1366, 0.2744, 0.0864], ["H", "2i", 0.133, 0.3025, 0.5901], ["H", "2i", 0.1929, 0.7656, 0.5314], ["H", "2i", 0.2384, 0.8344, 0.0221], ["H", "2i", 0.2413, 0.529, 0.9395], ["H", "2i", 0.2518, 0.6996, 0.379], ["H", "2i", 0.2775, 0.4249, 0.6409], ["H", "2i", 0.3415, 0.7108, 0.8246], ["H", "2i", 0.3314, 0.0264, 0.39], ["H", "2i", 0.4077, 0.2344, 0.4355], ["H", "2i", 0.3871, 0.0442, 0.097], ["H", "2i", 0.4339, 0.6344, 0.0966], ["H", "2i", 0.4318, 0.4397, 0.4068], ["O", "2i", 0.0551, 0.3008, 0.2881], ["O", "2i", 0.1241, 0.6244, 0.1689], ["O", "2i", 0.2674, 0.1549, 0.89], ["N", "2i", 0.4384, 0.9586, 0.2081]], "relaxed_in": "r²SCAN+rVV10", "starting_structure": "a measured one from the Crystallography Open Database"}, "values": {"refractive_index_at_long_wavelengths": 1.6, "electronic_permittivity": 2.56, "refractive_index_at_589_nm": 1.61, "refractive_index_at_589_nm_by_polarisation": {"at 37° from b": 1.57, "at 52° from c": 1.61, "at 46° from a": 1.67}, "birefringence_at_long_wavelengths": 0.094, "birefringence_at_589_nm": 0.101, "abbe_number": 63, "onset_of_direct_absorption_at_1_per_μm_eV": 6.26, "onset_above_band_gap_eV": 0.03, "onset_of_direct_absorption_at_10_per_μm_eV": 6.74, "direct_absorption_at_589_nm_per_μm": 0, "efficiency_of_an_ideal_solar_cell_0.5_μm_thick_by_direct_absorption_percent": 0.0}, "ground_state": {"method": "r²SCAN+rVV10", "program": "dft", "energy_above_hull_meV_per_atom": 104, "magnetic_order": "none"}, "notes_on_the_results": {"notes": ["Every transition is moved up by 1.25 eV, which makes the least direct gap 6.26 eV, as in HSE06. The band gap in HSE06 is 6.23 eV, and without phonons nothing is absorbed between the two.", "The transition across r²SCAN+rVV10's least direct gap, at the zone-boundary point k = (0.5, 0.5, 0), is weak: its Kane energy 2|p|²/m is 0.40 eV, as a mean over polarisations. The first transition at that point whose mean Kane energy is 1 eV or more lies 0.50 eV higher.", "Some polarisation reaches 1 per μm at 6.26 eV, and at 6.84 eV all of them do, a spread of 0.58 eV. The first polarisation lies at 42° from a and the last at 45° from b, 85° apart.", "Up to 13 eV, the mean ε₂, smoothed by 0.1 eV, has a peak of 1.4 at 7.1 eV."]}, "run_times": {"this_property": ["HSE06 single point with band energies (60 atoms, 12 k-points, bands at 8 k-points): 22 s on 16 vCPUs (AMD EPYC).", "r²SCAN+rVV10 single point with independent-particle optics (60 atoms, 45 k-points, 201 bands, k·p interpolation between the k-points): 35 s on 16 vCPUs (AMD EPYC).", "r²SCAN+rVV10 single point with independent-particle optics (60 atoms, 45 k-points, 1 k-point for the optics, 89 empty bands): 21 s on 16 vCPUs (AMD EPYC).", "Together these used 21 vCPU-minutes."]}}